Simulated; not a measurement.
{"material": "amorphous Ge₄₀Te₄₅Se₁₅", "family": "selector and phase-change alloys", "design": {"base": "Te", "second": "Se", "second_percent": 15, "third": "Ge", "third_percent": 40, "fourth": null, "fourth_percent": 0}, "nominal_atomic_percent": {"Ge": 40.0, "Se": 15.0, "Te": 45.0}, "method": "One cell of this glass, which learned potentials quenched from the melt and DFT then relaxed. One cell's values scatter about the glass's. The melts were cooled under a load, which was chosen to bring six trial glasses near their measured densities. So fast a quench leaves more disorder than a real glass has, and the composition may really crystallise or unmix. The cells were relaxed in r²SCAN+rVV10 at one k-point, without spin, first by VASP and then more tightly by our DFT code, which moved this cell's atoms by up to 0.41 Å. The density, the neighbours, the spectrum and HSE06's levels are our DFT code's, of the cells as it left them. The moduli, the formation energy and any dielectric constant are VASP's, of the cells as VASP had left them. A cell counts as relaxed if no force is over 0.15 eV/Å. A learned potential proposes how the ions follow a strain or a field, and directions in which it slides are pinned. That can leave one cell's modulus a fifth too high. The moduli are Voigt's averages, an upper bound. Neighbours are counted within 0.4 Å of the sum of their covalent radii but not across four-membered rings, and their means are over the atoms. The mean bond length averages each kind of bond's median. The formation energy is from the elements' crystals and molecules, whose runs had their own cutoff and k-meshes, with no correction. The electrons' responses are plain r²SCAN's. The spectrum is our DFT code's, of independent electrons on a 2×2×2 mesh, with the empty bands raised by HSE06's shift. Tauc's line is fitted where α is 100,000 to 400,000 per cm. The index is at 1550 nm, from that spectrum alone. The index leaves out the defects' absorption, below the Tauc gap or under 0.25 eV in r²SCAN. A nearly gapless cell's index can be a fifth from the others'. In plain r²SCAN this cell's gap is 0.41 eV at Γ, but 0.13 eV on the spectrum's mesh, so a gap at Γ overstates its band gap.", "check_against_measurements": {"summary": "Against measurements on chalcogenide films and glasses, this method's mean error, and its root-mean-square error in a change, were: density 3% low and 4% (32 cases, and 1 with no value); Young's modulus 14% low and 20% (32 cases); index 7% high and 11% (18 cases); dielectric constant κ 4% high and 24% (8 cases, and 2 with no value); Tauc gap 22% low and 29% (27 cases). Over amorphous materials of all sorts, they were 1% high and 2% for 50 bond lengths, and 1% high and 13% for 53 coordination numbers. Between like materials the Tauc gap did no better than predicting no change. There were too few cases to judge dielectric constant κ. No formation energy or thermal conductivity was compared. The check didn't have our DFT code's relaxation, spectra and levels, so the errors with those are untested.", "properties": {"density": {"bar": "met", "least_change_taken_as_resolved": "10%"}, "Young's modulus": {"bar": "missed, with an error in a change of 20%, against a bar of 13% and 44% for predicting no change", "least_change_taken_as_resolved": "22%"}, "refractive index": {"bar": "missed, with an error in a change of 11%, against a bar of 3.5% and 22% for predicting no change", "least_change_taken_as_resolved": "13%"}, "mean bond length": {"bar": "missed, with an error in a change of 2.7% among films, against a bar of 2% and 22% for predicting no change", "least_change_taken_as_resolved": "4%"}, "mean coordination number": {"bar": "missed, with an error in a change of 13% (15% among films), against a bar of 10% and 69% for predicting no change", "least_change_taken_as_resolved": "17%"}}, "failed": {"Tauc gap, between like materials": "an error in a change of 29%, against a bar of 9% and 24% for predicting no change"}}, "atoms_in_the_cell": {"Ge": 40, "Se": 15, "Te": 45}, "density_g_per_cm3": 5.397, "youngs_modulus_gpa": null, "mean_coordination": 2.78, "mean_bond_length_angstrom": 2.645, "formation_energy_ev_per_atom": -0.002, "refractive_index": 4.309, "tauc_gap_ev": 0.351, "bulk_modulus_gpa": null, "shear_modulus_gpa": null, "hse06_gap_between_levels_at_gamma_ev": 0.564, "failures": ["It gave no response to a field. As VASP had left it, its gap in r²SCAN is under 0.25 eV, which is too narrow for a finite field."], "structure_from_the_learned_potential": {"cubic_cell_side_angstrom": 14.446, "positions_angstrom": {"Ge": [[1.693, 8.885, 0.955], [8.506, 8.467, 9.318], [10.029, 9.294, 3.528], [9.049, 2.406, 7.75], [7.518, 12.535, 7.105], [9.094, 6.719, 6.036], [14.157, 5.927, 8.118], [9.346, 1.951, 1.543], [2.618, 10.965, 3.774], [1.531, 6.198, 9.996], [8.818, 1.318, 11.841], [13.705, 9.703, 9.532], [0.236, 2.625, 6.305], [6.586, 1.359, 4.39], [9.48, 10.226, 12.303], [2.286, 12.743, 0.737], [2.772, 2.327, 14.314], [1.406, 1.354, 3.116], [9.923, 5.877, 2.255], [7.951, 13.253, 1.136], [2.036, 6.773, 5.0], [6.15, 8.205, 3.334], [5.241, 10.535, 14.166], [10.44, 10.784, 7.017], [2.712, 9.314, 11.65], [5.393, 6.973, 6.588], [13.408, 0.085, 0.791], [4.033, 12.739, 7.047], [6.445, 11.647, 10.727], [10.905, 2.581, 4.478], [9.425, 9.621, 1.06], [11.59, 2.69, 10.596], [4.525, 3.255, 10.357], [6.106, 3.584, 13.411], [4.423, 4.234, 4.355], [13.072, 1.539, 8.907], [13.283, 10.665, 1.613], [3.812, 6.077, 13.076], [2.485, 9.612, 7.766], [11.98, 12.859, 9.945]], "Se": [[13.983, 14.169, 10.106], [0.638, 2.887, 8.632], [11.005, 7.088, 4.036], [6.4, 5.977, 4.507], [4.592, 4.544, 0.53], [8.782, 10.945, 9.926], [11.258, 1.107, 12.323], [6.977, 0.939, 1.796], [0.641, 10.663, 14.22], [4.074, 8.764, 0.915], [12.693, 11.482, 8.027], [2.826, 5.572, 2.993], [2.232, 1.815, 5.291], [8.923, 3.856, 3.155], [10.47, 8.283, 7.73]], "Te": [[3.952, 0.25, 8.712], [11.858, 5.7, 0.555], [10.052, 14.284, 8.84], [6.389, 11.328, 1.926], [6.582, 3.337, 7.428], [10.16, 13.106, 2.551], [11.863, 8.659, 0.289], [9.063, 0.642, 5.229], [7.289, 5.952, 8.238], [8.683, 3.379, 13.796], [1.543, 11.13, 9.996], [0.32, 7.792, 11.871], [3.654, 0.806, 1.972], [12.206, 11.051, 11.822], [11.892, 10.652, 4.743], [9.669, 7.462, 11.522], [9.255, 3.682, 10.154], [6.14, 5.221, 11.429], [6.443, 9.207, 12.332], [12.568, 2.597, 0.693], [11.598, 12.725, 0.102], [0.619, 9.065, 3.323], [1.066, 6.568, 14.33], [5.713, 13.183, 5.057], [6.733, 14.365, 9.049], [3.877, 12.355, 13.031], [12.776, 0.832, 6.388], [10.686, 4.184, 6.651], [3.453, 5.12, 6.818], [3.687, 7.669, 9.604], [11.907, 6.451, 9.743], [0.438, 3.564, 2.023], [0.068, 8.398, 7.112], [1.677, 12.043, 6.152], [8.225, 13.106, 13.023], [0.925, 14.421, 13.531], [14.11, 5.042, 5.499], [7.912, 9.388, 5.109], [12.977, 4.658, 11.559], [5.495, 10.778, 8.134], [14.161, 13.802, 3.193], [8.052, 7.295, 1.107], [3.979, 9.028, 5.126], [4.926, 1.451, 12.519], [2.268, 4.214, 11.648]]}}, "structure_relaxed_by_dft": {"cubic_cell_side_angstrom": 14.462, "positions_angstrom": {"Ge": [[1.752, 8.894, 0.955], [8.972, 8.615, 9.288], [10.032, 9.361, 3.504], [8.946, 2.257, 7.563], [7.472, 12.673, 7.184], [9.096, 6.895, 6.144], [14.162, 5.83, 8.203], [9.351, 1.997, 1.137], [2.861, 11.127, 3.769], [1.397, 6.193, 10.112], [8.569, 1.638, 11.877], [13.816, 9.704, 9.578], [0.249, 2.506, 6.412], [6.614, 1.66, 4.666], [9.044, 10.215, 12.464], [2.439, 12.692, 0.815], [2.847, 2.324, 0.02], [1.509, 1.258, 3.24], [9.99, 5.869, 2.358], [8.014, 13.31, 0.917], [1.988, 6.62, 5.28], [6.274, 8.141, 3.279], [5.331, 10.492, 14.228], [10.617, 11.081, 6.894], [2.526, 9.333, 11.683], [5.482, 6.95, 6.378], [13.572, 14.437, 0.738], [4.009, 12.782, 7.019], [6.213, 11.614, 10.542], [10.998, 2.542, 4.462], [9.46, 9.569, 1.015], [11.446, 2.686, 10.602], [4.068, 3.062, 10.523], [6.031, 3.76, 13.371], [4.466, 4.151, 4.425], [13.015, 1.512, 9.016], [13.306, 10.619, 1.421], [3.595, 6.211, 13.262], [2.518, 9.589, 7.852], [12.009, 12.784, 9.832]], "Se": [[13.857, 14.216, 10.357], [0.624, 2.832, 8.734], [10.906, 7.135, 4.206], [6.63, 5.907, 4.512], [4.616, 4.671, 0.579], [8.642, 10.941, 9.909], [10.987, 1.17, 12.374], [7.051, 0.979, 1.298], [0.731, 10.695, 14.191], [4.124, 8.831, 1.07], [12.854, 11.688, 7.841], [2.838, 5.555, 3.22], [2.293, 1.724, 5.451], [9.074, 3.759, 3.051], [10.68, 8.506, 7.596]], "Te": [[3.832, 0.101, 8.891], [12.258, 5.936, 1.038], [10.028, 14.227, 8.978], [6.557, 11.374, 1.907], [6.454, 2.905, 7.041], [10.222, 13.411, 2.387], [11.86, 8.523, 0.05], [9.18, 0.49, 4.989], [7.086, 6.984, 8.509], [8.606, 3.803, 13.667], [1.539, 11.22, 9.958], [0.099, 7.964, 11.617], [3.773, 0.781, 2.091], [12.135, 10.738, 11.476], [11.95, 10.724, 4.608], [9.533, 7.331, 11.429], [9.094, 3.59, 9.943], [5.894, 4.985, 11.119], [6.524, 8.982, 12.505], [12.755, 2.475, 0.546], [11.785, 12.621, 14.443], [0.868, 9.334, 3.381], [1.196, 6.517, 0.122], [5.706, 13.419, 5.132], [6.579, 14.236, 9.347], [3.952, 12.297, 13.068], [12.8, 0.729, 6.502], [10.592, 4.14, 6.608], [3.654, 5.104, 6.941], [3.534, 7.643, 9.675], [11.905, 6.33, 9.602], [0.461, 3.43, 2.176], [0.068, 8.319, 7.218], [1.709, 12.014, 6.058], [8.293, 12.943, 12.839], [1.15, 14.374, 13.594], [14.142, 4.913, 5.566], [7.932, 9.511, 5.057], [12.633, 4.699, 11.701], [5.482, 10.75, 7.929], [14.285, 13.707, 3.172], [8.173, 7.22, 1.073], [4.0, 8.738, 5.095], [4.93, 1.486, 12.703], [2.025, 4.281, 11.926]]}}, "structure_as_vasp_had_left_it": {"cubic_cell_side_angstrom": 14.462, "positions_angstrom": {"Ge": [[1.752, 8.944, 0.967], [8.991, 8.452, 9.35], [9.981, 9.431, 3.554], [8.867, 2.223, 7.615], [7.41, 12.609, 7.156], [9.058, 6.785, 6.136], [14.241, 5.764, 8.103], [9.355, 1.989, 1.383], [2.705, 11.119, 3.887], [1.421, 6.178, 10.124], [8.614, 1.593, 11.985], [13.714, 9.608, 9.605], [0.189, 2.565, 6.277], [6.468, 1.694, 4.734], [9.247, 10.19, 12.405], [2.499, 12.773, 0.783], [2.861, 2.331, 14.399], [1.548, 1.273, 3.135], [9.919, 5.925, 2.372], [8.03, 13.288, 0.867], [1.905, 6.708, 5.113], [6.249, 8.278, 3.321], [5.319, 10.482, 14.223], [10.555, 10.89, 6.99], [2.554, 9.331, 11.749], [5.367, 6.943, 6.404], [13.593, 14.424, 0.673], [3.959, 12.765, 7.142], [6.307, 11.547, 10.659], [10.86, 2.649, 4.49], [9.434, 9.642, 1.055], [11.45, 2.647, 10.594], [4.415, 3.249, 10.394], [6.168, 3.727, 13.457], [4.38, 4.28, 4.243], [12.955, 1.532, 8.914], [13.32, 10.652, 1.526], [3.842, 6.151, 13.078], [2.434, 9.61, 7.889], [12.031, 12.803, 9.908]], "Se": [[13.932, 14.252, 10.198], [0.565, 2.906, 8.608], [10.894, 7.205, 4.171], [6.532, 5.996, 4.494], [4.641, 4.643, 0.565], [8.705, 10.817, 9.882], [11.06, 1.072, 12.34], [7.063, 0.95, 1.271], [0.703, 10.728, 14.238], [4.12, 8.86, 1.13], [12.826, 11.46, 8.016], [2.786, 5.703, 3.018], [2.261, 1.774, 5.362], [8.91, 3.885, 3.153], [10.684, 8.324, 7.624]], "Te": [[3.884, 0.024, 9.078], [12.165, 5.874, 1.006], [10.099, 14.217, 8.899], [6.552, 11.388, 1.897], [6.39, 2.983, 7.082], [10.231, 13.288, 2.335], [11.869, 8.546, 0.194], [9.023, 0.609, 4.936], [7.113, 6.826, 8.461], [8.746, 3.734, 13.812], [1.457, 11.15, 10.052], [0.138, 7.813, 11.917], [3.828, 0.783, 2.011], [12.121, 10.896, 11.681], [11.923, 10.762, 4.682], [9.761, 7.343, 11.524], [9.087, 3.577, 10.026], [6.099, 5.237, 11.366], [6.487, 9.019, 12.458], [12.749, 2.446, 0.372], [11.737, 12.628, 14.452], [0.753, 9.232, 3.381], [1.16, 6.586, 14.373], [5.574, 13.427, 5.206], [6.679, 14.213, 9.343], [3.969, 12.281, 13.008], [12.728, 0.776, 6.401], [10.499, 4.184, 6.689], [3.483, 5.102, 6.808], [3.552, 7.665, 9.726], [12.037, 6.208, 9.601], [0.517, 3.391, 1.942], [0.097, 8.29, 7.157], [1.616, 12.008, 6.22], [8.331, 12.919, 12.784], [1.157, 14.368, 13.509], [14.043, 4.942, 5.384], [7.906, 9.593, 5.135], [12.825, 4.558, 11.673], [5.446, 10.73, 8.022], [14.318, 13.732, 3.123], [8.127, 7.292, 1.064], [3.97, 8.836, 5.131], [5.073, 1.533, 12.559], [2.223, 4.23, 11.806]]}}, "notes_on_the_results": {"why_null": "Values of youngs_modulus_gpa, bulk_modulus_gpa and shear_modulus_gpa that aren't known to be sound are left out."}, "run_times": ["melt and quench on a learned NEP in LAMMPS, and an anneal on PET-MAD-S 1.6, 6 runs (100 atoms): 992 to 1,530 s each on 4 vCPUs (AMD EPYC).", "r²SCAN+rVV10 relaxation in our DFT code, 6 runs (100 atoms): 103 to 431 s each on 8 vCPUs (AMD EPYC, Intel Xeon).", "r²SCAN optical spectrum and HSE06 levels in our DFT code, 6 runs (100 atoms): 124 to 240 s each on 16 vCPUs (AMD EPYC)."]}